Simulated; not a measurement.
{"formula": "LaPd4In6", "space_group": "P-6m2", "property": "Bader charges", "method": {"name": "r²SCAN, with Bader's analysis of the density", "program": "our DFT code", "known_error": "In our tests on over 100 crystals, our DFT code's and VASP's mean charges of an element differed by 0.01 e in the median, and by about 0.3 e at most, in perchlorates, where our DFT code's match a calculation with all the electrons."}, "notes": ["Sites are numbered by element in the order of the structure's list, and are given only where an element's atoms differ by 0.05 e or more.", "A Bader charge is not an oxidation state: in a salt it's usually smaller, and in an alloy it also counts how the atoms share the space.", "Our own script averages the atoms' charges, and gives any maximum of the density on a bond between two like atoms of a non-metal or metalloid to those atoms.", "Electrons between the atoms, as in an electride, count as an atom's unless the density has a maximum there."], "values": {"mean_charges_e": {"La": 1.56, "Pd": -0.87, "In": 0.32}, "charges_of_unlike_sites_e": {"Pd1": -0.98, "Pd2": -0.83, "In1": 0.42, "In2": 0.21}, "mean_basin_volumes_Å3": {"La": 24.4, "Pd": 21.2, "In": 20.1}}, "structure": {"cell": {"a": 7.817, "c": 4.348}, "sites": [["La", "1a", 0, 0, 0], ["Pd", "1c", "1/3", "2/3", 0], ["Pd", "3k", 0.7942, 0.2058, 0.5], ["In", "3j", 0.5345, 0.4655, 0], ["In", "3k", 0.1964, 0.8036, 0.5]], "relaxed_in": "r²SCAN", "starting_structure": "a calculated one from the Alexandria database"}, "ground_state": {"method": "r²SCAN", "program": "our DFT code", "energy_above_hull_meV_per_atom": 18, "magnetic_order": "none"}, "run_times": {"this_property": ["Our DFT code, r²SCAN single point with Bader charges (11 atoms, 588 k-points): 67 s on 4 vCPUs (AMD EPYC)."]}}